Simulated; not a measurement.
{"formula": "NiSnF6·6H2O", "space_group": "R-3", "property": "magnetic ground state among collinear orders", "method": {"name": "r²SCAN+U+rVV10 (U = 2.4 eV on Ni)", "program": "dft", "known_error": "On oxides and halides with a U in our tests, it told rightly whether a magnet has a net moment or is an antiferromagnet in 158 of 184, missed measured ordered moments by 0.3 μB on average, and gave an order to 10 of 11 that really have none. Its competing phases and elements may have used any of our builds. Put on one zero, their energies agreed within 0.13 meV per atom in nine of ten, but about one magnetic run in fifty ended in another state."}, "notes": ["The moments are spins alone, and a site's is that within a sphere whose radius is about 0.4 of its atom's shortest bond.", "The values with spin–orbit coupling rest on a further run, with no atom moved and the spins started along c. All the others leave it out.", "In our tests on oxides of divalent Mn or Ni, the gap in r²SCAN with a U was mostly too narrow, by up to 1.8 eV."], "caution": "Some of these results are doubtful; see the notes after them.", "structure": {"cell": {"a": 9.608, "c": 9.85}, "sites": [["Ni", "3a", 0, 0, 0], ["Sn", "3b", 0, 0, 0.5], ["O", "18f", 0.0113, 0.1828, 0.8854], ["H", "18f", 0.038, 0.1938, 0.7893], ["H", "18f", 0.0527, 0.5898, 0.7676], ["F", "18f", 0.082, 0.1927, 0.6157]], "relaxed_in": "r²SCAN+U+rVV10 (U = 2.4 eV on Ni)", "starting_structure": "a calculated one from the Open Quantum Materials Database"}, "values": {"magnetic_order": "ferromagnetic", "kind_of_order_is_decided_in_this_method": false, "net_moment_μB_per_formula_unit": 2.0, "magnetisation_T": 0.089, "site_moments_μB": {"Ni": 1.75}, "with_spin_orbit": {"sizes_of_spin_moments_μB": {"Ni": 1.75}, "net_spin_moment_μB_per_formula_unit": 2.0}, "without_it_on_the_same_k_points": {"sizes_of_spin_moments_μB": {"Ni": 1.75}, "net_spin_moment_μB_per_formula_unit": 2.0}}, "ground_state": {"method": "r²SCAN+U+rVV10", "program": "dft", "energy_above_hull_meV_per_atom": 0}, "notes_on_the_results": {"notes": ["The lowest orders that were compared lie within 1 meV per magnetic atom of each other, so in this method the crystal would order only below about 10 K, if at all, unless other pairs of spins couple more strongly.", "The magnetic order is undecided, since the lowest states are too close to rank with confidence. One of them has opposed spins and no net moment, and the values are for another.", "This is the lowest state found from five collinear starts. With the full k-points, and relaxed only where that promised a gain, the best other state, in which the share of Ni–Ni pairs that are opposed is 1/3 at 6.45 Å, lies within 0.1 meV per Ni of it."]}}